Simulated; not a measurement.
{"formula": "KCu4AsS4", "space_group": "P2_1", "property": "band gap under pressure", "method": {"name": "r²SCAN, from cells of slightly less and more volume with the shape and atoms relaxed, at 0 K", "program": "dft", "known_error": "In our tests of r²SCAN on nine mostly stiff crystals without moments, the gap's dE/d ln V was on average 1.0 eV from the measured one and its dE/dP 7 meV per GPa, though a soft crystal's error per GPa can be many times that."}, "notes": ["The remaining notes are on the crystal's structure and ground state.", "r²SCAN puts Cu's and Ag's filled d levels too high, so such a compound's gap is typically 0.6 to 1.1 eV too narrow, and can close."], "caution": "Some of these results are doubtful; see the notes after them.", "structure": {"cell": {"a": 6.498, "b": 6.388, "c": 9.571, "beta": 102.97}, "sites": [["K", "2a", 0.1749, 0, 0.1363], ["Cu", "2a", 0.1347, 0.4907, 0.3889], ["Cu", "2a", 0.2065, 0.143, 0.5462], ["Cu", "2a", 0.4242, 0.1156, 0.8739], ["Cu", "2a", 0.48, 0.8543, 0.514], ["As", "2a", 0.3014, 0.6392, 0.7474], ["S", "2a", 0.0375, 0.4421, 0.6017], ["S", "2a", 0.1138, 0.9059, 0.8082], ["S", "2a", 0.3438, 0.4379, 0.9481], ["S", "2a", 0.4391, 0.622, 0.341]], "relaxed_in": "r²SCAN", "starting_structure": "a measured one from the Crystallography Open Database"}, "values": {"gap_slope_with_pressure_meV_per_GPa": -33.9, "gap_slope_with_log_volume_eV": 1.54, "least_direct_gap_slope_with_log_volume_eV": null, "hydrostatic_bulk_modulus_GPa": 45.5}, "ground_state": {"method": "r²SCAN", "program": "dft", "energy_above_hull_meV_per_atom": 21, "band_gap_eV": 1.43, "magnetic_order": "none"}, "notes_on_the_results": {"notes": ["With 2% less and more volume (steps of 0.02 in ln V), and the shape and atoms relaxed, the pressure changes by +0.96 and −0.86 GPa, which is a bulk modulus of 45.5 GPa. Each 1% of volume changes a by 0.32%, b by 0.36% and c by 0.39%, and the angles too.", "The r²SCAN gap changes by −34 meV when squeezed and by +28 meV when stretched, so dE/d ln V is 1.54 eV and dE/dP is −33.9 meV per GPa.", "The least direct gap changes by −41 meV when squeezed and by +32 meV when stretched. Those make no single slope. The squeezed side alone gives a dE/d ln V of 2.06 eV and the stretched side 1.59, and neither counts as a result."]}, "run_times": {"this_property": ["r²SCAN relaxation in a fixed cell, 7 runs (20 atoms, 96 k-points): from 24 s (3 steps) to 61 s (6 steps) on 16 vCPUs, summing to 5.3 min.", "r²SCAN single point with band energies, 3 runs (20 atoms, 24 k-points, bands at 39 k-points): 15 to 51 s each on 16 vCPUs (Intel Xeon), summing to 1.9 min.", "Together these used 1.9 vCPU-hours."]}}